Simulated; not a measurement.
{"title": "C in place of P, by its depth in H-covered InP(001)-2×2", "sort": "surface segregation", "process": "epitaxy on InP from the vapour, or its doping, pretreatment or contamination", "equation": "C (deep) + P (shallow) → C (shallow) + P (deep)", "surface": "H-covered InP(001)-2×2: rows of P dimers. One atom of each dimer bears H.", "series": [{"series": "surface segregation, as the dopant changes (its sublattice: anion sites; crystal: InP; face: (001)-2×2; cover: H)", "what_changes": "the dopant", "here": "C"}, {"series": "surface segregation, as the crystal changes (dopant: C; its sublattice: anion sites; face: (001)-2×2; cover: H)", "what_changes": "the crystal", "here": "InP"}], "method": {"slab": "The slab has 15 atomic layers, and was built at the bulk's r²SCAN+rVV10 lattice constants. Its lowest two layers are held, as is the underside's ending of H on three dangling bonds in four. The top's reconstruction and cover were chosen, and weren't tested against others. The dopant was relaxed from the lattice's sites. No other form, such as an interstitial, was searched for. For this record DFT relaxed all but the 28 held atoms of the slab's 136 (In₅₆P₆₃CH₁₆), in a periodic cell of 11.77 by 11.77 Å at 90° (1.39 nm²) that is 35 Å high.", "dft": "Plane-wave PAW DFT in our DFT code, with a cutoff of 510 eV (around which the plane waves fade out), a 2×2 mesh of k-points shifted from Γ by 0.5 and 0.5 of a step, Gaussian smearing of 0.02 eV and a dipole correction. Structures were converged on r²SCAN+rVV10's own forces, to 0.03 eV/Å unless a doubt says otherwise, by our optimiser, in which a learned potential only chooses the next point. Each energy is then a single point with a search for lower electronic states, magnetic ones included. The values in HSE06-D3(BJ), rev-vdW-DF2 and RPBE are such single points on r²SCAN+rVV10's structures, and not those methods' own minima or saddles. RPBE has no dispersion term, so can put a state that dispersion binds, as it does a large adsorbed molecule, far too high.", "search": "Each slab was relaxed by DFT from the built lattice, with no search for rebuilt forms, so a lower form may exist.", "warnings": "The optimiser's points go through the program's interface for dynamics, which can warn of a trajectory's energy whenever the search jumps to an unrelated structure. A real change of electronic state at a given structure shows against its single point, and is then listed as a doubt."}, "known_errors": ["This sort of step missed our check against measurements. Against 6 measured segregation enthalpies on Si(001) and Ge(001), r²SCAN+rVV10 was off by 0.29 eV on average (53% of their mean size), and too low in 4. On the same structures the error was 0.30 eV (53%) in HSE06-D3(BJ), 0.26 eV (47%) in rev-vdW-DF2, 0.28 eV (51%) in RPBE. Of 9 differences over 0.3 eV between those cases, r²SCAN+rVV10 had the right sign in 8, and was off by 0.39 eV (72%) on average. The references are all one laboratory's, from growth that may not have reached equilibrium, and no compound was checked.", "On our structures, mostly of non-metals, VASP's single points repeated 133 of r²SCAN+rVV10's barriers to 0.008 eV on average (1% of their mean size), and 159 reaction energies to 0.012 eV (1%). A finer k-mesh moved such values by under 0.01 eV on average (under 1%), and by 0.17 eV at most.", "Segregation energies can depend more on the k-mesh than that average, where the dopant gives a carrier. A dopant can also give its carrier to the surface's own states, and its energy then needn't have levelled off by the deep reference's layer.", "Energies are electronic ones, extrapolated to no smearing, with no zero-point, thermal or entropy terms and no spin–orbit coupling. They hold for this slab and coverage, and the slab's size wasn't varied for this case."], "doubts": ["Some of these results are doubtful; see the notes after them."], "values": [{"quantity": "segregation energy to the top atomic layer (a covered site)", "definition": "The neutral slab's energy with the C atom there, less that with it in the ninth atomic layer, so it's negative where the shallower site is favoured. There is one C atom to 139 Å² of the face, so neither state is the dilute bulk's. Where a layer has several such sites, the lowest counts. In a covered site the C atom starts bonded to that site's H.", "eV": {"r²SCAN+rVV10": -0.91, "HSE06-D3(BJ)": -1.22, "rev-vdW-DF2": -0.68, "RPBE": -0.78}, "agreement": "The slab's 3 methods with dispersion agree on the sign, and span 0.54 eV, or 59% of r²SCAN+rVV10's value. RPBE, without dispersion, has the same sign as r²SCAN+rVV10."}, {"quantity": "segregation energy to the top atomic layer (a threefold site next to one anion)", "definition": "As for the value before, at this site.", "eV": {"r²SCAN+rVV10": -0.32, "HSE06-D3(BJ)": -0.64, "rev-vdW-DF2": 0.0, "RPBE": -0.12}, "agreement": "The slab's 3 methods with dispersion span 0.64 eV, or 200% of r²SCAN+rVV10's value. RPBE, without dispersion, has the same sign as r²SCAN+rVV10."}, {"quantity": "segregation energy to the third atomic layer", "definition": "As for the value before, at this site.", "eV": {"r²SCAN+rVV10": -0.35, "HSE06-D3(BJ)": -0.38, "rev-vdW-DF2": -0.31, "RPBE": -0.38}, "agreement": "The slab's 3 methods with dispersion agree on the sign, and span 0.07 eV, or 20% of r²SCAN+rVV10's value. RPBE, without dispersion, has the same sign as r²SCAN+rVV10."}, {"quantity": "segregation energy to the fifth atomic layer", "definition": "As for the value before, at this site.", "eV": {"r²SCAN+rVV10": -0.09, "HSE06-D3(BJ)": -0.1, "rev-vdW-DF2": -0.1, "RPBE": -0.13}, "agreement": "The slab's 3 methods with dispersion agree on the sign, and span 0.01 eV. RPBE, without dispersion, has the same sign as r²SCAN+rVV10."}, {"quantity": "segregation energy to the seventh atomic layer", "definition": "As for the value before, at this site.", "eV": {"r²SCAN+rVV10": -0.1, "HSE06-D3(BJ)": -0.11, "rev-vdW-DF2": -0.09, "RPBE": -0.09}, "agreement": "The slab's 3 methods with dispersion agree on the sign, and span 0.02 eV. RPBE, without dispersion, has the same sign as r²SCAN+rVV10."}], "notes": ["HSE06-D3(BJ)'s values are less sure, since the program warned of the state “C in the fifth atomic layer” (excitonic instability).", "In HSE06-D3(BJ) the total moment of 4 of the states doesn't fit the number of electrons, since levels are partly filled over the k-points. A state with a gap may lie lower in that method."], "states": {"about": "All of these are r²SCAN+rVV10's, unless a key names another method. An atom's number is its place in the cell, and a bonded neighbour is any atom within about 1.3 times the sum of the covalent radii, which at a saddle can be a mere contact. Bader's charges are left out where their basins were doubtful, and on a slab with covalent bonds between like atoms, where their signs can mislead. Löwdin's are on another scale, and are too positive by the electrons that their orbitals miss, as their mean shows. Atoms' moments are Hirshfeld's. A slab's gap and edges are those of the whole thin slab at its k-points, surface states and underside included, so they aren't the material's own. Those points omit Γ, so they can overstate even the slab's gap, and serve only to compare states. The dipole is the whole cell's, and is positive where its positive end is on top.", "each": [{"state": "C in the top atomic layer (a covered site)", "formula": "In₅₆P₆₃CH₁₆", "forms_relaxed_by_dft": 1, "bonded_neighbours_Å": {"C4": "H135 1.10, P5 1.82, In12 2.28, In14 2.28"}, "loewdin_charges_e": {"C4": -0.78, "mean of all atoms": 0.03}, "moments_muB": {"cell": 1.0, "P5": 0.62}, "gap_eV": {"r²SCAN+rVV10": 0.43, "HSE06-D3(BJ)": 0.88}, "band_edges_from_the_vacuum_eV": {"r²SCAN+rVV10": {"highest_filled": -4.85, "lowest_empty": -4.42}, "HSE06-D3(BJ)": {"highest_filled": -5.09, "lowest_empty": -4.21}}, "dipole_e_Å": -0.1, "positions_Å": "C4 6.67 5.20 27.03; P5 5.38 6.48 27.09; In12 5.82 3.29 26.12; In14 8.57 6.05 26.11; H135 6.92 4.95 28.07"}, {"state": "C in the top atomic layer (a threefold site next to one anion)", "formula": "In₅₆P₆₃CH₁₆", "forms_relaxed_by_dft": 1, "bonded_neighbours_Å": {"C5": "P4 1.82, In16 2.21, In13 2.21"}, "loewdin_charges_e": {"C5": -0.63, "mean of all atoms": 0.03}, "moments_muB": {"cell": 1.0, "C5": 0.68}, "gap_eV": {"r²SCAN+rVV10": 1.05, "HSE06-D3(BJ)": 1.54}, "band_edges_from_the_vacuum_eV": {"r²SCAN+rVV10": {"highest_filled": -4.83, "lowest_empty": -3.77}, "HSE06-D3(BJ)": {"highest_filled": -5.07, "lowest_empty": -3.53}}, "dipole_e_Å": -0.07, "positions_Å": "P4 6.48 5.38 27.08; C5 5.21 6.65 26.81; In13 3.29 5.88 26.04; In16 5.99 8.57 26.04"}, {"state": "C in the third atomic layer", "formula": "In₅₆P₆₃CH₁₆", "forms_relaxed_by_dft": 2, "bonded_neighbours_Å": {"C19": "In30 2.18, In27 2.18, In12 2.20, In13 2.20"}, "loewdin_charges_e": {"C19": -0.87, "mean of all atoms": 0.03}, "gap_eV": {"r²SCAN+rVV10": 0.0, "HSE06-D3(BJ)": 0.0}, "dipole_e_Å": -0.09, "positions_Å": "In12 5.55 3.18 25.71; In13 3.37 5.74 25.72; C19 4.46 4.46 24.30; In27 3.17 3.21 23.07; In30 5.75 5.71 23.07"}, {"state": "C in the fifth atomic layer", "formula": "In₅₆P₆₃CH₁₆", "forms_relaxed_by_dft": 2, "bonded_neighbours_Å": {"C36": "In30 2.19, In46 2.22, In44 2.22, In28 2.22"}, "loewdin_charges_e": {"C36": -0.83, "mean of all atoms": 0.03}, "gap_eV": {"r²SCAN+rVV10": 0.0, "HSE06-D3(BJ)": 0.0}, "dipole_e_Å": -0.08, "positions_Å": "In28 8.66 3.20 22.99; In30 6.11 5.74 22.69; C36 7.45 4.41 21.58; In44 6.17 3.12 20.31; In46 8.74 5.69 20.31"}, {"state": "C in the seventh atomic layer", "formula": "In₅₆P₆₃CH₁₆", "forms_relaxed_by_dft": 2, "bonded_neighbours_Å": {"C50": "In44 2.20, In42 2.20, In60 2.21, In58 2.21"}, "loewdin_charges_e": {"C50": -0.84, "mean of all atoms": 0.03}, "moments_muB": {"cell": 0.02}, "gap_eV": {"r²SCAN+rVV10": 0.0, "HSE06-D3(BJ)": 0.0}, "dipole_e_Å": -0.13, "positions_Å": "In42 8.65 0.26 19.91; In44 6.14 2.75 19.91; C50 7.39 1.51 18.60; In58 6.12 0.23 17.33; In60 8.67 2.79 17.34"}, {"state": "C in the ninth atomic layer", "formula": "In₅₆P₆₃CH₁₆", "forms_relaxed_by_dft": 2, "bonded_neighbours_Å": {"C68": "In60 2.21, In78 2.21, In62 2.22, In76 2.22"}, "loewdin_charges_e": {"C68": -0.83, "mean of all atoms": 0.03}, "moments_muB": {"cell": -0.01}, "gap_eV": {"r²SCAN+rVV10": 0.0, "HSE06-D3(BJ)": 0.0}, "dipole_e_Å": -0.11, "positions_Å": "In60 8.68 3.17 16.93; In62 6.11 5.72 17.01; C68 7.38 4.46 15.70; In76 6.10 3.17 14.43; In78 8.65 5.75 14.43"}]}, "notes_on_the_results": {"doubts": ["In at least one state a carrier lies partly on the slab's held underside, so the energies may differ from a thick crystal's."]}, "run_times": ["r²SCAN+rVV10 relaxation in our DFT code, with the learned potential PET-MAD choosing the steps, 10 runs (136 atoms): 299 to 4,690 s each on 32 vCPUs (AMD EPYC, Intel Xeon).", "r²SCAN+rVV10 single point in our DFT code, with a search for lower electronic states, 10 runs (136 atoms): 215 to 1,124 s each on 32 vCPUs (AMD EPYC, Intel Xeon).", "rev-vdW-DF2 single point in our DFT code, with a search for lower electronic states, 6 runs (136 atoms): 216 to 480 s each on 32 vCPUs (AMD EPYC, Intel Xeon).", "RPBE single point in our DFT code, with a search for lower electronic states, 6 runs (136 atoms): 163 to 842 s each on 32 vCPUs (AMD EPYC, AMD EPYC 9755, Intel Xeon).", "HSE06-D3(BJ) single point in our DFT code, with a search for lower electronic states, 6 runs (136 atoms): 564 to 4,506 s each on 60 vCPUs (Intel Xeon)."]}